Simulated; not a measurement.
{"property": "binding energies and charge levels of a defect pair", "host": "silicon", "formula": "Si", "space_group": "Fd-3m", "defect": "Zn on a site of Si next to an interstitial F", "symbol": "Zn_Si–F_i", "method": "The defects' values and the gaps are calculated by DFT, and not measured. The main ones are the hybrid HSE06's, with r²SCAN's beside them where those were obtained. The program is the DFT code, a plane-wave PAW code, at 420 eV, with one mean-value k-point in each supercell. In every functional the cell is held at r²SCAN's lattice, and the host's sites and the distances between them are r²SCAN's. At each charge r²SCAN relaxed many starts in the small cell (sites, bonds made or broken, spins and random moves), and the best of those in the main cell. HSE06 then relaxed the best few at the charges that might be stable, with further starts where a carrier might settle on one atom. In the main cell the lowest states' energies add r²SCAN's change from that k-point to a 2×2×2 mesh. Charged cells have Kumagai and Oba's correction (Phys. Rev. B 89, 195205), by our own code, with the static permittivity. Band edges are the perfect crystal's in the same functional, a hybrid's from a coarse mesh plus r²SCAN's change to a fine one, and they aren't shifted to the measured gap. As a check of the size, r²SCAN's lowest structures were relaxed again in the large cell. There is no spin–orbit coupling, dispersion term or vibrational energy. Each run's spin is collinear and fixed. Open shells with no net spin were tried only on dangling bonds in a covalent crystal, or where some moments had turned over by themselves. Holes on separate anions were mostly tried only with parallel spins, so their net spin is undecided.", "known_error": "Against 60 measured levels of pairs, most of them in Si and none a deep one in an oxide, this method's HSE06 missed by 0.09 eV on average and by at most 0.42, so close levels or spins may be in the wrong order, and 14 of the 60 came out metastable or at or beyond a band's edge. Against 18 measured binding energies HSE06 missed by 0.21 eV on average and by at most 0.74, nearly always binding too strongly. Other functionals' values weren't checked against measurements. Levels in wide-gap oxides and nitrides are probably less sure, since they move with the share of exact exchange. The large cell moved about 95% of r²SCAN's levels and bindings by 0.09 eV or less, though it tends to move a layered host's further. Searching 61 defects again, with three times the random moves, found a lower state in HSE06 for 5 of them, by 0.2 to 0.5 eV, and at 7 of 183 stable charges.", "definitions": "The two parts are nearest neighbours of their kinds of site, and an interstitial lies beside its partner or on an atom beside it. A binding energy is the separate parts' energy less the pair's, so it's positive where they attract. At a fixed charge the parts share it in the cheapest way that their counted states allow, which may leave a hole (h⁺) or an electron (e⁻) to the crystal. At a given Fermi level each has its own stable charge, and electrons come and go at that level. A neutral defect is the lowest of its neutral state and its charged ones with their carriers given to the crystal, at the band's edge or self-trapped. Each charge has the lowest sites, shape and spin that were found for it, so a level may join states on unlike sites. Levels are thermodynamic. Stable charges, structures and unlabelled values are HSE06's. A level at or just beyond an edge is of a localised state, and may lie inside the real gap, above all where HSE06's is too narrow. Another functional's values are for the same charges, from its own valence band, and may lie outside its own gap. They're left out where no such state was obtained in it, or its lowest isn't counted. A state isn't counted if a carrier has over 30% of its weight spread on the far half of the atoms, so shallow, hydrogen-like levels are missing, and such a donor or acceptor shows as charged across the gap. Nor is one in which the host breaks down at an extreme charge, by joining its anions with more holes than the parts bring or by further atoms leaving their sites, though most that have a milder charge's shape do count, as do most pairs with v_O at +2. Such states weren't searched in full. A state's energy is its cell's less the perfect cell's, with its electrons exchanged at the valence band's top and no reservoir for its atoms. Its nearest atoms are in Å from its middle. An atom's moment is the spin in its share of the cell, which can be a neighbour's dangling bond's. A small v is a vacancy.", "notes_with_values_in_HSE06_unless_they_name_another_method": ["Some of these results are doubtful; see the notes after them."], "band_gap_eV": {"HSE06": 1.14, "r2SCAN": 0.77}, "binding_energies": {"at_fixed_charge": [{"reaction": "Zn_Si(0) + F_i(+1) → Zn_Si–F_i(+1)", "binding_eV": {"HSE06": 1.07, "r2SCAN": 1.0, "r2SCAN_in_the_large_cell": 1.0}}, {"reaction": "Zn_Si(-1) + F_i(+1) → Zn_Si–F_i(0)", "binding_eV": {"HSE06": 1.32, "r2SCAN": 1.28, "r2SCAN_in_the_large_cell": 1.28}}, {"reaction": "Zn_Si(-2) + F_i(+1) → Zn_Si–F_i(-1)", "binding_eV": {"HSE06": 1.51, "r2SCAN": 1.49, "r2SCAN_in_the_large_cell": 1.49}}], "by_fermi_level_in_HSE06": [{"fermi_level": "the valence band's top", "reaction": "Zn_Si(0) + F_i(+1) → Zn_Si–F_i(+1)", "binding_eV": {"HSE06": 1.07}}, {"fermi_level": "mid-gap", "reaction": "Zn_Si(-1) + F_i(+1) + e⁻ → Zn_Si–F_i(-1)", "binding_eV": {"HSE06": 1.45}}, {"fermi_level": "the conduction band's bottom", "reaction": "Zn_Si(-2) + F_i(-1) → Zn_Si–F_i(-1) + 2 e⁻", "binding_eV": {"HSE06": 0.83}}], "between_neutral_defects_in_HSE06": {"binding_eV": {"HSE06": 2.14}, "with_their_carriers_in_the_crystal": ["F_i(+1)"]}}, "stable_charges_in_HSE06": [1, 0, -1], "charge_transition_levels": [{"transition": "(+1/0)", "above_valence_band_eV": {"HSE06": 0.07, "r2SCAN": -0.1, "r2SCAN_in_the_large_cell": -0.08}, "below_conduction_band_in_HSE06_eV": 1.08}, {"transition": "(0/-1)", "above_valence_band_eV": {"HSE06": 0.44, "r2SCAN": 0.24, "r2SCAN_in_the_large_cell": 0.25}, "below_conduction_band_in_HSE06_eV": 0.7}], "parts_alone": {"Zn_Si": {"stable_charges_in_HSE06": [0, -1, -2], "charge_transition_levels": [{"transition": "(0/-1)", "above_valence_band_eV": {"HSE06": 0.32, "r2SCAN": 0.18, "r2SCAN_in_the_large_cell": 0.2}, "below_conduction_band_in_HSE06_eV": 0.83}, {"transition": "(-1/-2)", "above_valence_band_eV": {"HSE06": 0.63, "r2SCAN": 0.45, "r2SCAN_in_the_large_cell": 0.46}, "below_conduction_band_in_HSE06_eV": 0.52}], "levels_at_or_just_beyond_an_edge_in_HSE06": [{"transition": "(+1/0)", "above_valence_band_eV": {"HSE06": 0.01, "r2SCAN": -0.06, "r2SCAN_in_the_large_cell": -0.04}, "below_conduction_band_in_HSE06_eV": 1.14}]}, "F_i": {"stable_charges_in_HSE06": [1, -1], "charge_transition_levels": [{"transition": "(+1/-1)", "above_valence_band_eV": {"HSE06": 0.8, "r2SCAN": 0.55, "r2SCAN_in_the_large_cell": 0.56}, "below_conduction_band_in_HSE06_eV": 0.34}]}}, "states": [{"method": "HSE06, with r²SCAN's change to the finer mesh in its energy", "charge": 3, "stable_for_fermi_levels_eV": null, "net_spin_μB": 0, "structure": "One Zn lies between the sites, with 1 F at 2.14 Å and 6 Si at 2.48 to 3.16 Å. One F lies between the sites, with 1 Si at 1.64 Å and 1 Zn at 2.14 Å. A 4-fold site of Si is empty, 1.04 Å from the Zn and 1.10 Å from the F. Those two atoms are 2.14 Å apart.", "energy_eV": {"HSE06": -3488.038}, "of_which_Kumagai_Oba_correction_eV": 0.771}, {"method": "HSE06", "charge": 2, "stable_for_fermi_levels_eV": null, "net_spin_μB": 1, "structure": "One Zn lies 0.96 Å from a 4-fold site of Si, with 1 F at 2.10 Å and 3 Si at 2.42 to 2.54 Å. One F lies between the sites, with 1 Si at 1.64 Å and 1 Zn at 2.10 Å. Those two atoms are 2.10 Å apart. Its largest moments, in μB, are 0.20 on Si, 0.20 on Si and 0.15 on Zn.", "energy_eV": {"HSE06": -3488.61}, "of_which_Kumagai_Oba_correction_eV": 0.369}, {"method": "HSE06, with r²SCAN's change to the finer mesh in its energy", "charge": 1, "stable_for_fermi_levels_eV": [0.0, 0.07], "net_spin_μB": 2, "structure": "One Zn lies 0.95 Å from a 4-fold site of Si, with 1 F at 2.10 Å and 3 Si at 2.42 to 2.46 Å. One F lies between the sites, with 1 Si at 1.64 Å and 1 Zn at 2.10 Å. Those two atoms are 2.10 Å apart. Its largest moments, in μB, are 0.31 on Si, 0.26 on Zn, 0.25 on Si and 0.25 on Si.", "energy_eV": {"HSE06": -3488.846}, "of_which_Kumagai_Oba_correction_eV": 0.113, "nearest_atoms": ["Zn 0.58 0.57 0.67", "F -0.58 -0.57 -0.67", "Si -1.56 -1.57 -1.52", "Si -1.41 1.56 1.62", "Si 1.56 -1.42 1.62", "Si 1.57 1.57 -1.35", "Si -2.79 0.02 -2.72", "Si 0.02 -2.79 -2.72", "Si -2.76 -2.76 0.09", "Si 0.06 2.83 2.90", "Si 2.83 0.05 2.90", "Si 2.83 2.83 0.14"], "next_state_found": {"method": "HSE06, with r²SCAN's change to the finer mesh in its energy", "higher_by_eV": {"HSE06": 0.1}, "net_spin_μB": 0, "structure": "One Zn lies 0.78 Å from a 4-fold site of Si, with 1 F at 2.08 Å and 3 Si at 2.30 to 2.72 Å. One F lies between the sites, with 1 Si at 1.66 Å and 1 Zn at 2.08 Å. Those two atoms are 2.08 Å apart."}}, {"method": "HSE06, with r²SCAN's change to the finer mesh in its energy", "charge": 0, "stable_for_fermi_levels_eV": [0.07, 0.44], "net_spin_μB": 1, "structure": "One Zn lies 0.80 Å from a 4-fold site of Si, with 1 F at 2.08 Å and 3 Si at 2.32 to 2.51 Å. One F lies between the sites, with 1 Si at 1.64 Å and 1 Zn at 2.08 Å. Those two atoms are 2.08 Å apart. Its largest moments, in μB, are 0.33 on Si and 0.14 on Zn.", "energy_eV": {"HSE06": -3488.778}, "of_which_Kumagai_Oba_correction_eV": 0, "nearest_atoms": ["Zn -0.80 -0.46 -0.47", "F 0.80 0.46 0.47", "Si 1.41 1.54 1.53", "Si -1.72 -1.55 1.37", "Si -1.70 1.38 -1.58", "Si 1.16 -1.55 -1.59", "Si 2.58 -0.03 2.80", "Si 2.57 2.81 -0.04"]}, {"method": "HSE06, with r²SCAN's change to the finer mesh in its energy", "charge": -1, "stable_for_fermi_levels_eV": [0.44, 1.14], "net_spin_μB": 0, "structure": "One Zn lies 0.79 Å from a 4-fold site of Si, with 1 F at 2.07 Å and 3 Si at 2.32 to 2.34 Å. One F lies between the sites, with 1 Si at 1.62 Å and 1 Zn at 2.07 Å. Those two atoms are 2.07 Å apart.", "energy_eV": {"HSE06": -3488.338}, "of_which_Kumagai_Oba_correction_eV": 0.081, "nearest_atoms": ["Zn -0.54 0.50 0.73", "F 0.54 -0.50 -0.73", "Si 1.54 -1.57 -1.42", "Si -1.53 -1.36 1.71", "Si 1.31 1.49 1.72", "Si -1.57 1.53 -1.10", "Si 2.77 0.03 -2.59", "Si -0.07 -2.79 -2.57", "Si 2.68 -2.72 0.27", "Si -2.86 0.03 3.03"]}], "search": {"charges_tried": [-5, -4, -3, -2, -1, 0, 1, 2, 3, 4, 5], "r2SCAN_relaxations_in_the_small_cell": 626, "r2SCAN_relaxations_in_the_main_cell": 45, "HSE06_relaxations": 10}, "host_crystal": {"lattice": "relaxed in r²SCAN", "primitive_cell_Å": ["0.0000 2.7221 -2.7221", "-2.7221 -2.7221 0.0000", "0.0000 2.7221 2.7221"], "atoms_Å": ["Si -2.0415 0.6805 -2.0416", "Si -0.6805 2.0416 2.0416"], "static_permittivity_in_r2SCAN_xx_yy_zz": [11.7, 11.7, 11.7], "supercells": {"small": {"atoms": 64, "nearest_image_Å": 10.9}, "main": {"atoms": 216, "nearest_image_Å": 16.3, "matrix": [[-3, -6, -3], [-3, 0, 3], [-3, 0, -3]], "k_point": [0.23, -0.23, -0.25]}, "large": {"atoms": 512, "nearest_image_Å": 21.8}}}, "notes_on_the_results": {"notes_with_values_in_HSE06_unless_they_name_another_method": ["Zn_Si(+1) has another spin within 0.1 eV, so its spin is undecided."]}, "run_times": ["search of many r²SCAN relaxations, four at a time, in the small cell, 15 runs (64 to 65 atoms): 429 to 1,251 s each on 16 vCPUs (AMD EPYC).", "r²SCAN relaxation, in the main cell, 46 runs: 70 to 471 s each on 8 vCPUs (AMD EPYC, Intel Xeon).", "HSE06 band edges, in the primitive cell (2 atoms): 7 s on 32 vCPUs (AMD EPYC).", "r²SCAN band edges, in the primitive cell, 2 runs (2 atoms): 6 to 14 s each on 32 vCPUs (AMD EPYC).", "HSE06 relaxation, in the main cell, 11 runs: 7 to 38 s each on one H100.", "r²SCAN single point, in the main cell on 2×2×2 k-points, 18 runs: 87 to 320 s each on 16 vCPUs (AMD EPYC).", "r²SCAN single point, in the main cell, 6 runs: 55 to 227 s each on 8 vCPUs (AMD EPYC, Intel Xeon).", "r²SCAN relaxation, in the large cell: 113 s on 32 vCPUs (AMD EPYC).", "r²SCAN relaxation, in the large cell, 3 runs: 8 to 19 s each on one H100."]}